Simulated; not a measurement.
{"formula": "Sr2GaMoO6", "space_group": "P2_1/c", "property": "effective masses", "method": {"name": "r²SCAN+U without spin–orbit coupling or phonons, as the bare bands' conductivity masses, averaged over each edge's carriers at 300 K", "program": "The DFT code and BoltzTraP2 26.3.1"}, "notes": ["A carrier's mass is the harmonic mean over directions.", "The distance to the next band is the least at one k-point, among the states within 0.1 eV of the edge.", "A density-of-states mass is that of one band with both spins which would hold as many carriers.", "The moments are held in their order, which a real crystal may have lost at 300 K. Another order, even of nearly the same energy, can halve or double a heavy mass.", "The calculated cell is nearly 2 copies of a smaller one. That folds the bands, so the next band can be the same one, brought from another wavevector.", "These masses can depend strongly on the U, and with the same U two codes differed by a quarter in one of our tests. Real carriers in such a crystal may hop as small polarons, which are left out.", "The remaining notes are on the crystal's structure and ground state.", "The crystal's structure is within 0.1 Å of space group C2/m.", "The gap in r²SCAN+U may be too narrow, but a U on Mo or W can also open a gap in a crystal that is really a metal.", "r²SCAN+U can choose the wrong magnetic order, or give one to a crystal that really has none.", "A U can give moments to a compound with one d electron that really has none, as it does the metal SrVO₃, and VO₂, whose ions really pair."], "caution": "Some of these results are doubtful; see the notes after them.", "values": {"electron_mass_mₑ": 1.7, "electron_masses_by_direction_mₑ": {"along b": 1.1, "along a": 1.3, "normal to the ab plane": 16}, "electron_density_of_states_mass_mₑ": 1.6, "effective_density_of_conduction_states_at_300_K_per_cm3": 5.1e+19, "distance_to_the_next_conduction_band_of_its_spin_eV": 0.0, "distance_to_the_conduction_bottom_of_the_other_spin_eV": 0.6, "hole_mass_mₑ": 4.2, "hole_masses_by_direction_mₑ": {"at 2° from the normal to the ab plane": 2.9, "along b": 5.2, "at 2° from a": 6.1}, "hole_density_of_states_mass_mₑ": 3.8, "effective_density_of_valence_states_at_300_K_per_cm3": 1.8e+20, "distance_to_the_next_valence_band_of_its_spin_eV": 0.0, "distance_to_the_valence_top_of_the_other_spin_eV": 1.58}, "structure": {"cell": {"a": 5.56, "b": 5.528, "c": 9.641, "beta": 125.19}, "sites": [["Sr", "4e", 0.249, 0.0004, 0.7496], ["Ga", "2a", 0, 0, 0], ["Mo", "2d", 0.5, 0, 0.5], ["O", "4e", 0.2235, 0.253, 0.4773], ["O", "4e", 0.2398, 0.7567, 0.4812], ["O", "4e", 0.2883, -0.0014, 0.2477]], "relaxed_in": "r²SCAN+U (U = 2.7 eV on Mo)", "starting_structure": "a calculated one from the Alexandria database"}, "ground_state": {"method": "r²SCAN+U", "program": "dft", "energy_above_hull_meV_per_atom": 15, "magnetic_order": "ferromagnetic"}, "notes_on_the_results": {"on_the_method": {"known_error": "We have no test on magnets or on bands as narrow as its holes', whose masses depend strongly on the functional and the U, and whose real carriers often hop as small polarons."}}, "run_times": {"this_property": ["r²SCAN+U single point with band energies, 7 runs (20 atoms, 192 k-points, spin-polarised): from 21 s (bands at 1 k-point) to 74 s (bands at 320 k-points) on 16 vCPUs (AMD EPYC), summing to 5.8 min.", "BoltzTraP2, band interpolation and Boltzmann transport (20 atoms, 6 bands, 594 irreducible k-points): 21 s on 4 vCPUs (AMD EPYC).", "Together these used 94 vCPU-minutes."]}}